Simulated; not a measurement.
{"step": "Si3H8* → SiH3SiH2* + SiH3*", "covered_by": "N(CH3)2*, 5 in the cell, or 4.0 a nm²", "face": "tetragonal WSi₂(112)", "about": "Part of a network of reactions for the thermal atomic layer deposition of WSi2 on itself. The slab was cut from the crystal at rev-vdW-DF2's lattice (a = 3.226, c = 7.858 Å), and is 8.4 Å thick, with its lowest 57% of atoms held and Si outermost. In rev-vdW-DF2 it had the lowest surface energy of 19 endings of 9 low-index faces that aren't polar, each in its smallest cell, at chemical potentials midway between those of the film's equilibria with its two neighbouring solids. In rev-vdW-DF2's tests of this slab with Cl, CO and an adatom, a finer k-mesh than the energies' moved an energy of adsorption by up to 0.005 eV (0.3%), a wider cell (where the site was the same) by 0.04 eV (2.4%), and more held layers by 0.09 eV (5.5%), where the percentages are of those energies' mean size. Its outer atoms shift off their symmetric places, in patterns that lie within 0.02 eV a cell of one another. The film is taken to be this form of the crystal, though it may grow in another, or be amorphous.", "method": "Plane-wave PAW DFT in our DFT code. rev-vdW-DF2 made the structures and vibrations, from starts that learned potentials proposed, and r²SCAN+rVV10, optB88-vdW and RPBE are single points on those structures. optB88-vdW is close kin to rev-vdW-DF2, so their agreement shows little. RPBE has no dispersion, so it binds large fragments too weakly, to the slab and to each other. A star marks what is adsorbed. Energies are electronic, with no zero-point energy unless they say so. PET-MAD ran with D3 dispersion. The slab is W24Si60, with its lowest 48 atoms held, in a cell of 1.24 nm² by 30 Å, with a dipole correction. Its k-mesh is 2×2 shifted for structures and 3×3 for energies, which are extrapolated from a Gaussian smearing of 0.2 eV. Each energy had a search for lower electronic states. rev-vdW-DF2's also tested for a magnet, and the other methods have spin only where it found one. In a bond or a structure the slab's atoms are marked (s) and the layer's (l), and z is from the slab's highest atom under the layer alone. Atoms count as bonded within 1.22 times the sum of their covalent radii plus 0.1 Å, and hollows of different stacking aren't told apart. Wavenumbers are with the slab held still, so by the reduced mass the stretch of a bond to one of its atoms is too low, by up to about half where that atom is much the lighter. The layer is held still too, so the stretch of a heavy atom's bond to one of its light atoms can be several times too low. The layer's copies are spectators, and whatever the equation names is added to them. Every structure has that same count, which stay whole on the slab but are arranged anew, and its energy is taken against the layer alone, as its own search arranged it, which needn't be the lowest way. What is added can squeeze the spectators into the rest of a small cell, which can cost more than on a wide face at this coverage. Only a metal atom that is added, bare or in a complex, may bond to spectators, and not if one of its ligands is their like. Any other bond to one counts as another species, and so as another step. Whether such a layer would form, or last at a process's temperature, isn't tested here. Each reactant and product is at its lowest found, in a cell of its own with the whole layer. But Si3H8* was sought by landing the free molecule, so a lower form may lie behind a barrier. A path may pass through such a form, and the values still count from the given one.", "the_layer_alone_in_rev-vdW-DF2": {"copies_by_their_bonds": {"N to 1 Si": 5}}, "search": "The learned potential PET-MAD began 36 scans and 80 guesses with the bonds half made, tried tops in 208 further arrangements of the spectators, and refined the lowest. DFT tried 2 of its lowest paths, and a lower one may exist. Moves between sites, of the spectators too, are taken to be faster than the step.", "known_errors": ["Against 15 barriers of small molecules on Ru, Rh, Ir and NiAl, derived from measurements (three are those of functionals that match molecular beams, one of them RPBE), the mean absolute error was 0.41 eV (46% of the mean size) in rev-vdW-DF2, 0.50 (55%) in r²SCAN+rVV10, 0.35 (39%) in optB88-vdW and 0.16 (18%) in RPBE. On average rev-vdW-DF2 put the 7 from the gas 0.56 eV (77%) too low, the 5 splittings on the surface 0.29 eV (31%) too low and the 3 recombinations 0.28 eV (22%) too high. In rev-vdW-DF2, 29 differences between them of over 0.2 eV (0.87 on average) were 58% off, and 86% had the right sign. So rev-vdW-DF2 missed our pass mark (0.2 eV and 25%, with differences under 50% off and 85% right in sign). RPBE met it. Trends between faces are barely tested. No measured case had a halogen, a precursor or a large ligand, or was on Mo or a silicide.", "That check is of clean faces. Among spectators only two values were checked, water's binding among O on Ru and CO's barrier to burning among O on Rh (with 0.44 of a layer, against the measured 0.5), and the mean absolute error was 0.18 eV (20% of the mean size) in rev-vdW-DF2, 0.33 (37%) in r²SCAN+rVV10, 0.18 (21%) in optB88-vdW and 0.27 (30%) in RPBE. These are too few for a pass.", "A lower arrangement may exist. A fragment that is no step's reactant has seldom had such a start.", "Of 161 random states and tops on covered faces, a search twice as long from another seed found one lower by over 0.1 eV for 29 (18%), by 1.12 eV at most, and only a higher one for 25. It found one for 1 of the 2 that had none.", "In 14 random cases with no spin in the narrower cells, VASP's r²SCAN+rVV10 gave the saddles' heights over their two ends within 0.008 eV of this program's on average (1.0% of their mean size), and 0.04 eV at worst."], "outcome": "The top is a saddle that was converged on DFT's forces, with a negative curvature along its mode. DFT relaxations from its two sides gave the structures before and after it. Those could stop at 0.05 eV/Å, so either may be a shelf and no true minimum.", "top_above_the_reactants_eV": {"covered": {"rev-vdW-DF2": 1.75, "r²SCAN+rVV10": 1.65, "optB88-vdW": 1.88, "RPBE": 3.18, "range": "1.53 eV, 72% of their mean size (0.23 eV without RPBE)"}, "clean": {"rev-vdW-DF2": 0.51, "r²SCAN+rVV10": 0.44, "optB88-vdW": 0.62, "RPBE": 0.73}}, "top_above_the_free_molecule_eV": {"covered": {"rev-vdW-DF2": 1.32, "r²SCAN+rVV10": 1.2, "optB88-vdW": 1.29, "RPBE": 3.45, "range": "2.25 eV, 124% of their mean size (0.12 eV without RPBE)", "signs": "agree"}, "clean": {"rev-vdW-DF2": -0.04, "r²SCAN+rVV10": -0.08, "optB88-vdW": -0.02, "RPBE": 1.01}}, "top_above_the_products_eV": {"covered": {"rev-vdW-DF2": 2.35, "r²SCAN+rVV10": 2.39, "optB88-vdW": 2.48, "RPBE": 2.6, "range": "0.25 eV, 10% of their mean size (0.13 eV without RPBE)"}, "clean": {"rev-vdW-DF2": 1.91, "r²SCAN+rVV10": 2.02, "optB88-vdW": 1.99, "RPBE": 2.17}}, "reaction_energy_eV": {"covered": {"rev-vdW-DF2": -0.59, "r²SCAN+rVV10": -0.74, "optB88-vdW": -0.59, "RPBE": 0.58, "range": "1.32 eV, 211% of their mean size (0.15 eV without RPBE)", "signs": "differ, but only by RPBE's"}, "clean": {"rev-vdW-DF2": -1.4, "r²SCAN+rVV10": -1.58, "optB88-vdW": -1.38, "RPBE": -1.44}}, "rise_of_the_top_from_the_clean_face_eV": {"rev-vdW-DF2": 1.36, "r²SCAN+rVV10": 1.29, "optB88-vdW": 1.31, "RPBE": 2.44, "range": "1.15 eV, 72% of their mean size (0.07 eV without RPBE)", "signs": "agree"}, "rates": {"about": "By transition-state theory, at kT/h over the highest in free energy of the top and the two sides, with no tunnelling, diffusion or count of equivalent paths. Where two fragments meet, a constant is per site, and is to be multiplied by both coverages. The adsorbate's atoms vibrate harmonically on a rigid slab, with imaginary modes and those under 50 cm⁻¹ raised to that, which understates the entropy of what is loosely bound. They leave out the layer's own vibrations and the entropy of its arrangements.", "°C": [200, 300, 400], "forward": {"rev-vdW-DF2_zero_point_change_to_the_top_eV": 0.01, "rev-vdW-DF2_prefactor_over_the_top_at_300_°C_per_s": "5.5e+10", "log10_rate_constant_per_s": {"rev-vdW-DF2": [-8.0, -4.7, -2.5], "r²SCAN+rVV10": [-6.9, -3.8, -1.7], "optB88-vdW": [-9.4, -5.9, -3.4], "RPBE": [-23.2, -17.3, -13.2], "range": [16.3, 13.5, 11.5], "range_without_RPBE": [2.5, 2.1, 1.7]}}, "backward": {"rev-vdW-DF2_zero_point_change_to_the_top_eV": -0.01, "rev-vdW-DF2_prefactor_over_the_top_at_300_°C_per_s": "3.1e+12", "log10_rate_constant_per_s": {"rev-vdW-DF2": [-12.4, -8.0, -5.0], "r²SCAN+rVV10": [-12.8, -8.4, -5.3], "optB88-vdW": [-13.8, -9.2, -5.9], "RPBE": [-15.1, -10.3, -6.9], "range": [2.7, 2.3, 1.9], "range_without_RPBE": [1.4, 1.2, 0.9]}}, "from_the_gas": {"about": "Of an ideal gas that is trapped at every collision, and then either leaves or takes this step, on 15 sites a nm². It assumes a free way to where the path begins, which may be a ready hole in the layer, so the real chance may be orders of magnitude lower.", "collisions_per_site_and_s_at_10_Pa": [8400.0, 7600.0, 7000.0], "log10_chance_per_collision_if_the_way_in_is_free": {"rev-vdW-DF2": [-20.6, -17.9, -16.1], "r²SCAN+rVV10": [-19.3, -16.9, -15.2], "optB88-vdW": [-20.2, -17.6, -15.8], "RPBE": [-43.2, -36.6, -32.0], "range": [23.9, 19.7, 16.8], "range_without_RPBE": [1.3, 1.0, 0.9]}}}, "in_rev-vdW-DF2": {"apart": {"Si3H8*": "it lies clear of the slab", "SiH3SiH2*": "Si to 1 Si", "SiH3*": "Si to 1 Si"}, "along_the_path": {"before": {"eV_against_the_top_on_the_structures_mesh": -1.61, "parting_Si5–Si8_Å": 2.35, "bonded": "it lies clear of the slab"}, "top": {"eV_against_the_top_on_the_structures_mesh": 0.0, "parting_Si5–Si8_Å": 2.58, "bonded": "Si to 1 Si (×2)"}, "after": {"eV_against_the_top_on_the_structures_mesh": -0.65, "parting_Si5–Si8_Å": 3.3, "bonded": "Si to 1 Si (×2)"}}, "at_the_top": {"bonds_to_the_slab_Å": {"Si5–Si(s)": [2.62], "Si8–Si(s)": [2.66]}, "own_bonds_Å": {"Si1–H2": 1.5, "Si1–H3": 1.49, "Si1–H4": 1.5, "Si1–Si5": 2.37, "Si5–H6": 1.49, "Si5–H7": 1.51, "Si5–Si8": 2.58, "Si8–H9": 1.48, "Si8–H10": 1.49, "Si8–H11": 1.51}, "bader_charge_e": -0.05, "bader_charges_e": {"Si1": 1.9, "Si5": 1.26, "Si8": 1.88}, "work_function_eV": {"the_layer_alone": 3.69, "with_it": 3.85}, "wavenumbers_cm-1": "139i 69 85 93 125 144 166 185 269 319 390 398 457 479 508 589 615 700 834 842 888 900 912 922 933 1956 2067 2118 2125 2145 2158 2187 2222", "to_the_nearest_spectators_Å": ["H9–H(l) 1.94", "H3–H(l) 2.42", "Si8–H(l) 2.60"], "structure_Å": "Si1 0.00 0.00 3.98; H2 0.49 1.00 4.99; H3 -1.47 0.19 3.82; H4 0.23 -1.36 4.56; Si5 1.21 0.36 1.97; H6 2.48 1.01 2.41; H7 0.56 1.42 1.11; Si8 2.57 -1.81 2.29; H9 1.93 -3.10 2.67; H10 3.88 -2.06 1.62; H11 2.90 -1.17 3.61; Si(s) 1.66 -1.16 -0.12; H(l) 0.46 -3.90 1.69; H(l) -3.10 -0.14 2.07; H(l) 4.63 -0.25 2.01"}}, "notes": ["In RPBE the reactant lies above the free molecule at this structure, so barriers and rates from that state mean little there."], "doubts": ["Some of these results are doubtful; see the notes after them."], "notes_on_the_results": {"doubts": ["In rev-vdW-DF2 2 of 3 starts of SiH3* on the clean face didn't stay as they were. The lowest of those became SiH2* + H*, 0.44 eV below the given state, which may be short-lived."]}, "run_times": ["a search for a fragment's layers with the learned potential PET-MAD (165 atoms): 5,395 s on 16 vCPUs (AMD EPYC).", "anneals by molecular dynamics, and relaxations with a learned potential, and not DFT (129 atoms): 86 s on one shared H100.", "relaxations with a learned potential, and not DFT (129 atoms): 1 s on one shared H100.", "rev-vdW-DF2 relaxation of a slab in our DFT code, 5 runs (129 atoms): 134 to 363 s each on 16 vCPUs (AMD EPYC, Intel Xeon).", "rev-vdW-DF2 single point on a slab in our DFT code, with a search for lower electronic states, 4 runs (129 to 140 atoms): 27 to 435 s each on 16 vCPUs (AMD EPYC, Intel Xeon).", "a search for a fragment's poses with the learned potential PET-MAD (95 atoms): 637 s on 16 vCPUs (AMD EPYC).", "a search for a step's saddles with the learned potential PET-MAD, 2 runs (95 to 140 atoms): 2,013 to 11,049 s each on 16 vCPUs (AMD EPYC, Intel Xeon).", "a search for a fragment's poses among spectators with the learned potential PET-MAD (140 atoms): 1,059 s on 16 vCPUs (AMD EPYC).", "rev-vdW-DF2 search for a saddle and its ends in our DFT code, with the learned potential PET-MAD choosing the steps (140 atoms): 1,263 s on 16 vCPUs (Intel Xeon).", "r²SCAN+rVV10 single point on a slab in our DFT code, with a search for lower electronic states, 2 runs (129 to 140 atoms): 130 to 232 s each on 16 vCPUs (AMD EPYC).", "optB88-vdW single point on a slab in our DFT code, with a search for lower electronic states, 2 runs (129 to 140 atoms): 56 to 58 s each on 16 vCPUs (AMD EPYC).", "RPBE single point on a slab in our DFT code, with a search for lower electronic states, 2 runs (129 to 140 atoms): 40 to 61 s each on 16 vCPUs (AMD EPYC, Intel Xeon).", "rev-vdW-DF2 force constants of an adsorbate by finite differences in our DFT code, 2 runs (140 atoms): 439 to 709 s each on 16 vCPUs (AMD EPYC, Intel Xeon)."]}